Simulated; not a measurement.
{"formula": "CsPdRu2O8", "space_group": "C2/m", "property": "orbital make-up of the electronic states", "method": {"name": "r²SCAN, with Löwdin's projections of the states", "program": "our DFT code", "known_error": "In our tests on 61 crystals, our DFT code and VASP agreed within 0.05 eV on a centre and 1 point on a share nine times in ten, but another choice of orbitals often changes a share by 10 to 60% of itself, and typically moves a centre by 0.1 eV, or by 0.3 for an early metal's d and 0.7 for a metal's p."}, "notes": ["Our DFT code projects the states on free atoms' orbitals, made orthogonal by Löwdin's method, and our own script averages over energy, so counts and shares are approximate.", "A shell's centre is the mean energy of the middle 80% of its filled states, over all its element's atoms, and its marks are the means around their 10% and 90% points. Its count includes its share of the bonds, so a formally empty shell has one too.", "What a shell has below the lowest energy that is counted, as in the 2s bands of N, O and F, is left out, so its count can be short.", "Energies are from the valence-band top, and states are counted down to −12 eV, or −17 for Cs 5p. A shell may have gaps between its marks, so its centre is a mean and needn't be a level. Weight in a distant band can pull a mark far out, and the centre too.", "The shares of the highest filled and the lowest empty state are means over any states that are degenerate with them. Those within 0.3 eV can differ, since a flatter band nearby can outweigh that state.", "The rest of the states lies in shells that aren't named, such as most elements' outer s, or in no orbital, as between the atoms. Most metals' empty p shells aren't projected on, so their neighbours' counts and shares take in part of that weight.", "The empty d shell of Cs isn't projected on, so the other atoms' shares take in part of that weight.", "These states are calculated without spin–orbit coupling, which would split Cs 5p.", "The remaining notes are on the crystal's structure and ground state.", "r²SCAN can choose the wrong magnetic order, or give one to a crystal that really has none."], "caution": "The crystal's structure or ground state is in some doubt; see the notes after the results.", "structure": {"cell": {"a": 8.215, "b": 5.928, "c": 8.523, "beta": 102.54}, "sites": [["Cs", "2a", 0, 0, 0], ["Pd", "2c", 0, 0, 0.5], ["Ru", "4i", 0.4078, 0, 0.696], ["O", "4i", 0.247, 0, 0.516], ["O", "4i", 0.3265, 0, 0.8664], ["O", "8j", 0.0236, 0.254, 0.6821]], "relaxed_in": "r²SCAN", "starting_structure": "a calculated one from the Alexandria database"}, "values": {"filled_shells": {"Cs 5p": {"electrons_per_atom": 6.0, "centre_eV": -7.88, "lower_mark_eV": -8.2, "upper_mark_eV": -6.5}, "Pd 4d": {"electrons_per_atom": 8.2, "centre_eV": -3.23, "lower_mark_eV": -6.8, "upper_mark_eV": -1.1}, "Ru 4d": {"electrons_per_atom": 5.4, "centre_eV": -6.08, "lower_mark_eV": -7.7, "upper_mark_eV": -1.2}, "O 2p": {"electrons_per_atom": 4.7, "centre_eV": -4.52, "lower_mark_eV": -7.3, "upper_mark_eV": -2.1}}, "shares_within_0.3_eV_of_the_valence_band_top_percent": {"O 2p": 55, "Ru 4d": 34, "Pd 4d": 8, "the rest": 3}, "shares_within_0.3_eV_of_the_conduction_band_bottom_percent": {"O 2p": 46, "Ru 4d": 35, "Pd 4d": 13, "the rest": 6}, "shares_of_the_highest_filled_state_percent": {"O 2p": 57, "Ru 4d": 36, "Pd 4d": 4, "the rest": 3}, "shares_of_the_lowest_empty_state_percent": {"O 2p": 43, "Ru 4d": 26, "Pd 4d": 24, "the rest": 7}}, "ground_state": {"method": "r²SCAN", "program": "our DFT code", "energy_above_hull_meV_per_atom": 87, "magnetic_order": "antiferromagnetic"}, "notes_on_the_results": {"notes": ["The highest energy at which Cs 5p holds most of the states is −7.87 eV, with no empty range between that and the next filled states.", "The remaining notes are on the crystal's structure and ground state.", "Without a U, the gap in r²SCAN of a compound with moments on an open d shell can be several times too narrow.", "The ground state leaves out spin–orbit coupling, which is strong on Ru, and can change or remove the moments, and with them the order and any gap."]}, "run_times": {"this_property": ["Our DFT code, r²SCAN single point with density of states (24 atoms, 144 k-points, 700-point k-mesh for the density of states, spin-polarised): 8.6 min on 16 vCPUs (Intel Xeon)."]}}